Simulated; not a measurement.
{"formula": "CdInPuBr6", "space_group": "P-31c", "property": "magnetic ground state among collinear orders", "method": {"name": "r²SCAN+U (U = 1 eV on Pu)", "program": "dft", "known_error": "Our tests don't give its error for the magnetic order of a compound of Np or Pu, and it can choose the wrong order, or give one to a crystal that really has none."}, "notes": ["The moments are spins alone, and a site's is that within a sphere whose radius is about 0.4 of its atom's shortest bond.", "The values with spin–orbit coupling rest on a further run, with no atom moved and the spins started along c. All the others leave it out. A small change in an actinide's spin doesn't show that the coupling matters little.", "The moments on plutonium are the spins alone, without the orbital moment, which opposes the spin and is usually as large or larger. The real moments on plutonium, and their order, may be quite different, or they may vanish. With five 5f electrons plutonium's real moment is about 1 μB at most, and with six it is zero, so a larger spin here doesn't mean a larger real moment."], "caution": "Some of these results are doubtful; see the notes after them.", "values": {"magnetic_order": "ferromagnetic", "kind_of_order_is_decided_in_this_method": false, "net_moment_μB_per_formula_unit": 5.0, "magnetisation_T": 0.18, "site_moments_μB": {"Pu": 4.82}, "with_spin_orbit": {"sizes_of_spin_moments_μB": {"Pu": 4.66}, "net_spin_moment_μB_per_formula_unit": 4.86}, "without_it_on_the_same_k_points": {"sizes_of_spin_moments_μB": {"Pu": 4.82}, "net_spin_moment_μB_per_formula_unit": 5.0}, "list_of_orders": [{"order": "spins opposed in none of the Pu–Pu pairs at 7.33 Å and all at 8.24 Å", "energy_meV_per_magnetic_atom": 0.0}, {"order": "parallel spins", "energy_meV_per_magnetic_atom": 0}, {"order": "spins opposed in none of the Pu–Pu pairs at 7.33 Å and half at 8.24 Å", "energy_meV_per_magnetic_atom": 0.0}, {"order": "spins opposed in 2/3 of the Pu–Pu pairs at 7.33 Å and none at 8.24 Å", "energy_meV_per_magnetic_atom": 0.1}]}, "structure": {"cell": {"a": 7.331, "c": 14.175}, "sites": [["Cd", "2c", "1/3", "2/3", 0.25], ["In", "2b", 0, 0, 0], ["Pu", "2d", "2/3", "1/3", 0.25], ["Br", "12i", 0.0106, 0.3701, 0.1355]], "relaxed_in": "r²SCAN+U (U = 1 eV on Pu)", "starting_structure": "a calculated one from the Alexandria database"}, "ground_state": {"method": "r²SCAN+U", "program": "dft", "energy_above_hull_meV_per_atom": 21}, "notes_on_the_results": {"notes": ["By their coarse meshes of k-points, the list's energies can be several meV off.", "The magnetic order is undecided, since the lowest states are too close to rank with confidence. One of them has opposed spins and no net moment, and the values are for another. The spins lie 7.3 Å or more apart and hardly couple, so they would be paramagnetic at all but the lowest temperatures.", "This is the lowest state found from nine collinear starts. The list's distances and energies, per Pu, are from rougher runs with fewer k-points, on the structure relaxed from parallel spins. With the full k-points, and relaxed only where that promised a gain, the best other state lies within 0.1 meV per Pu of it. The gap depends on the order: in r²SCAN+U and on the same k-points, another state, with opposed spins and no net moment, has a gap that is 0.07 eV wider. The list leaves out further states, from +0.1 up.", "An order of the f orbitals strains the crystal by up to 0.3% and shifts atoms by up to 0.02 Å, which is averaged out in the structure that is given.", "The electrons with a U may settle in several states, and this is the lowest that a search found in this cell. The orbitals with a U have less symmetry than the starting structure, and the atoms were free to follow. A run that starts from free atoms' orbitals, with high parallel spins, ends instead in a metal. That lies 54 meV per atom above the lowest state that a search of the orbitals finds, with both on a starting guess that a learned potential had relaxed and DFT hadn't."]}}